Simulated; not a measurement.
{"material": "ZrSSe (Se–Zr–S from the bottom) on ZrS₂, parallel", "series": ["One layer on ZrS₂, parallel, on a common lattice: the upper layer changes", "ZrSSe (Se–Zr–S from the bottom) on one layer, parallel, on a common lattice: the lower layer changes"], "method": "Plane-wave PAW DFT in VASP, with static nuclei and a dipole correction, for a free-standing stack. It's relaxed in r²SCAN+rVV10 at 380 eV and 12×12 k-points, and again in each of rev-vdW-DF2, optB86b-vdW and LDA, on that method's own lattice. The layers are strained to one lattice, at which their tensions cancel, so there is no moiré. HSE06-D3(BJ) gives single points on the r²SCAN+rVV10 structures, at 350 eV and 9×9 k-points. Levels are generalised Kohn–Sham ones, on the mesh and the lines of symmetry, or for HSE06 on its mesh and at the main method's edges and valleys. Spin–orbit coupling is left out unless it's named, and starts with spin were tried in r²SCAN+rVV10. Each layer's type of structure is assumed, and it may never have been made in that form. The whole upper layer is shifted along the cell's long diagonal, and at each shift only its mean place in the plane is held. Each stacking keeps its symmetry, which in the hollows is threefold. Barriers and stresses are read from a Fourier series through those energies and slopes. Real bilayers switch by moving their walls, so the barrier gives no coercive field. The FFT grids are set by hand, so that compared runs share them, and VASP warns wherever one is under its accurate size.", "definitions": "In the eclipsed stacking the facing anions lie over each other, and the hollow ones are a third and two thirds of the cell's long diagonal from it. A stacking's letters are its planes' sites from the bottom, with capitals for the anions and a space between layers. Two layers are parallel if the sites run the same way from the first plane of each to its second. The binding energy is against the layers alone on the same lattice, per area of one interface, and a spacing is between the facing planes of atoms. The potential's step is the electrostatic potential in the vacuum above less that below, and so is positive where the dipole points up. An electron's vacuum level is that much higher below than above. The polarisation is the dipole per area, which is ε₀ times the step. The moved electrons are those that cross the middle of a gap as the layers are put together.", "known_errors": ["Against measurements, r²SCAN+rVV10's mean absolute error, as a share of their mean, is 16% for the steps of BN's and four dichalcogenides' parallel stacks of 2 to 6 layers (chiefly Wang et al., arXiv:2108.07659, and Cao et al., arXiv:2407.20303; 14 values, mostly too low; 18% in changes between like cases, with 13 of 16 the right way; mark met); 2.8% for a BN bilayer's steps up to 1.7 GPa (arXiv:2609.30491; 5 values, mostly too high; 13% in changes between like cases, with 10 of 10 the right way; mark met); 6% for the splittings at K between the layers of WSe₂ (2 values; 36% in changes between like cases, with 1 of 1 the right way; mark met); 7% for bilayers' shear modes (10 values, mostly too low; 29% in changes between like cases, with 4 of 4 the right way; mark met); 6% for their breathing modes (7 values, mostly too low; 48% in changes between like cases, with 5 of 5 the right way; mark met); 51% for a shear wall's width in WS₂ (Weston et al., arXiv:1911.12664, who don't define it; 1 value, too high; mark missed); 0.3% for hexagonal layers' lattice constants, against their bulk crystals' (11 values, mostly too high; 2.2% in changes between like cases, with 53 of 53 the right way; mark met); 1.6% for the distances between layers' middles, against their bulk crystals' (13 values, mostly too high; 3.4% in changes between like cases, with 67 of 67 the right way; mark met). The marks are our own, and were set beforehand.", "Barriers and binding energies weren't checked against measurements. In an early sample of these bilayers, the bridge's energy differs from the RPA's by 6% (40 cases, and 30% at worst) in r²SCAN+rVV10, and by 77% (40 cases, mostly above, and 124% at worst) in HSE06-D3(BJ). Neither the RPA nor HSE06-D3(BJ) has its own spacings, on which that energy depends steeply.", "The LDA has no long-range dispersion. Its binding energies in an early sample of bilayers differ from r²SCAN+rVV10's by 34% (144 cases, mostly below, and 50% at worst).", "In an early sample, Quantum ESPRESSO differs from VASP by 7% (47 cases, mostly below, and at worst −9.9 against +1.9 mV) in the step, and 11% (56 cases, mostly below, and 18% at worst) in the bridge's energy. Each such percentage is the sum of the differences' sizes over the sum of the values'. A later case can differ by more than the sample's worst.", "A Janus layer's own step differs between the codes through Quantum ESPRESSO's potentials, which were made for PBE. In one MoSSe layer its step is 11% under VASP's with PseudoDojo's and 5% over with SG15's, while harder potentials move VASP's by under 2%.", "Band edges and gaps weren't checked against measurements. These methods' gaps, HSE06's included, are usually under a free layer's quasiparticle gap."], "layers_from_the_bottom": [{"layer": "ZrS₂", "structure": "octahedral (T)", "r²SCAN+rVV10": {"own_lattice_constant_A": 3.677, "strain_percent": 0.74, "size_of_its_own_step_V": 0.0}}, {"layer": "ZrSSe (Se–Zr–S from the bottom)", "structure": "octahedral (T)", "r²SCAN+rVV10": {"own_lattice_constant_A": 3.733, "strain_percent": -0.78, "size_of_its_own_step_V": 0.057}}], "symmetry": "The two hollow stackings aren't related by symmetry, so they can differ in energy, and their dipoles needn't be opposite.", "lattice_constant_A": {"r²SCAN+rVV10": 3.704, "rev-vdW-DF2": 3.685, "optB86b-vdW": 3.68, "LDA": 3.631}, "binding_energy_in_the_lower_hollow_meV_per_A2": {"r²SCAN+rVV10": 17.32, "LDA": 14.03}, "stackings": {"first hollow": {"sites": "AbC AbC", "spacing_A": {"r²SCAN+rVV10": 3.045, "rev-vdW-DF2": 2.944, "optB86b-vdW": 2.953, "LDA": 2.781}, "potential's_step_mV": {"r²SCAN+rVV10": 42.3, "rev-vdW-DF2": 16.8, "optB86b-vdW": 12.9, "LDA": 41.7, "HSE06-D3(BJ)": 26.7}, "upward_force_left_on_the_upper_layer_eV_per_A_per_cell": {"HSE06-D3(BJ)": -0.122}, "electrons_moved_up_1e12_per_cm2": {"r²SCAN+rVV10": [-0.12]}, "shear_mode_of_rigid_layers_per_cm": {"r²SCAN+rVV10": 19.6, "rev-vdW-DF2": 20.9, "optB86b-vdW": 20.7, "LDA": 23.1}, "breathing_mode_of_rigid_layers_per_cm": {"r²SCAN+rVV10": 37.5, "rev-vdW-DF2": 39.4, "optB86b-vdW": 38.9, "LDA": 44.2}, "gap_eV": {"r²SCAN+rVV10": 0.928, "rev-vdW-DF2": 0.492, "optB86b-vdW": 0.483, "LDA": 0.344, "HSE06": 1.33}, "valence_and_conduction_edges_against_the_vacuum_above_eV": {"r²SCAN+rVV10": [-6.163, -5.235], "rev-vdW-DF2": [-5.953, -5.461], "optB86b-vdW": [-5.913, -5.43], "LDA": [-5.863, -5.518], "HSE06": [-6.386, -5.056]}, "their_places": {"r²SCAN+rVV10": ["Γ, with 0% and 100% on the layers from the bottom", "M, with 65% and 35% on the layers from the bottom"], "rev-vdW-DF2 with spin–orbit coupling": ["Γ, with 0% and 100% on the layers from the bottom", "M, with 79% and 21% on the layers from the bottom"], "HSE06": ["Γ, with 0% and 100% on the layers from the bottom", "M, with 62% and 38% on the layers from the bottom"]}}, "second hollow": {"sites": "AbC BcA", "energy_over_the_first_hollow_meV_per_cell": {"r²SCAN+rVV10": 23.33, "optB86b-vdW": 30.49, "LDA": 45.74, "HSE06-D3(BJ)": 37.76}, "spacing_A": {"r²SCAN+rVV10": 3.193, "rev-vdW-DF2": 3.112, "optB86b-vdW": 3.118, "LDA": 2.991}, "potential's_step_mV": {"r²SCAN+rVV10": 79.7, "rev-vdW-DF2": 59.6, "optB86b-vdW": 52.5, "LDA": 101.0, "HSE06-D3(BJ)": 64.6}, "upward_force_left_on_the_upper_layer_eV_per_A_per_cell": {"HSE06-D3(BJ)": -0.114}, "electrons_moved_up_1e12_per_cm2": {"r²SCAN+rVV10": [-0.83]}, "shear_mode_of_rigid_layers_per_cm": {"r²SCAN+rVV10": 12.2, "rev-vdW-DF2": 11.5, "optB86b-vdW": 11.6, "LDA": 9.3}, "breathing_mode_of_rigid_layers_per_cm": {"r²SCAN+rVV10": 35.1, "rev-vdW-DF2": 36.4, "optB86b-vdW": 36.1, "LDA": 37.6}, "gap_eV": {"r²SCAN+rVV10": 0.879, "rev-vdW-DF2": 0.446, "optB86b-vdW": 0.438, "LDA": 0.276, "HSE06": 1.272}, "valence_and_conduction_edges_against_the_vacuum_above_eV": {"r²SCAN+rVV10": [-6.141, -5.262], "rev-vdW-DF2": [-5.924, -5.479], "optB86b-vdW": [-5.885, -5.447], "LDA": [-5.822, -5.547], "HSE06": [-6.366, -5.094]}, "their_places": {"r²SCAN+rVV10": ["Γ, with 0% and 100% on the layers from the bottom", "M, with 49% and 51% on the layers from the bottom"], "rev-vdW-DF2 with spin–orbit coupling": ["Γ, with 0% and 100% on the layers from the bottom", "M, with 57% and 42% on the layers from the bottom"], "HSE06": ["Γ, with 0% and 100% on the layers from the bottom", "M, with 47% and 53% on the layers from the bottom"]}}, "bridge": {"sites": "midway between the hollows", "energy_over_the_first_hollow_meV_per_cell": {"r²SCAN+rVV10": 25.14, "LDA": 37.88, "HSE06-D3(BJ)": 39.85}, "spacing_A": {"r²SCAN+rVV10": 3.203, "LDA": 2.971}, "potential's_step_mV": {"r²SCAN+rVV10": 64.3, "LDA": 88.5, "HSE06-D3(BJ)": 46.8}, "upward_force_left_on_the_upper_layer_eV_per_A_per_cell": {"HSE06-D3(BJ)": -0.112}}, "eclipsed": {"sites": "AbC CaB", "energy_over_the_first_hollow_meV_per_cell": {"r²SCAN+rVV10": 78.14, "optB86b-vdW": 82.36, "LDA": 82.33, "HSE06-D3(BJ)": 125.92}, "spacing_A": {"r²SCAN+rVV10": 3.638, "rev-vdW-DF2": 3.524, "optB86b-vdW": 3.527, "LDA": 3.39}, "potential's_step_mV": {"r²SCAN+rVV10": 73.1, "rev-vdW-DF2": 69.8, "optB86b-vdW": 63.3, "LDA": 120.2, "HSE06-D3(BJ)": 50.7}, "upward_force_left_on_the_upper_layer_eV_per_A_per_cell": {"HSE06-D3(BJ)": -0.099}}}, "sliding_between_the_hollows": {"change_in_the_step_from_the_first_to_the_second_mV": {"r²SCAN+rVV10": 37.3, "rev-vdW-DF2": 42.8, "optB86b-vdW": 39.6, "LDA": 59.4, "HSE06-D3(BJ)": 37.9}, "half_the_change_in_polarisation_pC_per_m": {"r²SCAN+rVV10": 0.165, "rev-vdW-DF2": 0.19, "optB86b-vdW": 0.175, "LDA": 0.263, "HSE06-D3(BJ)": 0.168}, "methods_agree_on_that_change's_sign": "yes", "methods_agree_on_the_lower_hollow": "yes", "barrier_from_the_lower_hollow_meV_per_cell": {"r²SCAN+rVV10": 27.35, "LDA": 46.48}, "barrier_from_the_lower_hollow_meV_per_A2": {"r²SCAN+rVV10": 2.301, "LDA": 4.07}, "barrier_from_the_higher_hollow_meV_per_cell": {"r²SCAN+rVV10": 4.01, "LDA": 0.73}, "largest_shear_stress_out_of_the_lower_hollow_MPa": {"r²SCAN+rVV10": 440.0, "optB86b-vdW": 516.0, "LDA": 679.0}}, "r²SCAN+rVV10_along_the_long_diagonal": {"shift_from_the_eclipsed_stacking_A": [0.0, 1.069, 2.139, 2.673, 3.208, 3.742, 4.277, 5.346], "energy_meV_per_cell": [78.14, 50.11, 0.0, 11.82, 25.14, 26.69, 23.33, 53.86], "spacing_A": [3.638, 3.391, 3.045, 3.118, 3.203, 3.216, 3.193, 3.423], "potential's_step_mV": [73.1, 68.6, 42.3, 52.5, 64.3, 74.8, 79.7, 73.2]}, "r²SCAN+rVV10_structure_in_the_first_hollow": {"cell_A": [[3.2078, -1.852, 0.0], [3.2078, 1.852, 0.0], [0.0, 0.0, 24.0]], "fractional_positions": {"S": "0.0000 0.0000 0.3137; 0.6667 0.6667 0.4329; 0.6667 0.6667 0.6863", "Zr": "0.3333 0.3333 0.3733; 0.3333 0.3333 0.6278", "Se": "0.0000 0.0000 0.5598"}}, "run_times": ["r²SCAN+rVV10 relaxation in VASP, 15 runs (3 to 6 atoms): 49 to 406 s each on 8 vCPUs (AMD EPYC, Intel Xeon).", "r²SCAN+rVV10 relaxation in VASP, 6 runs (6 atoms): 317 to 562 s each on 16 vCPUs (AMD EPYC, Intel Xeon).", "r²SCAN+rVV10 single point and bands in VASP, 2 runs (6 atoms): 196 to 255 s each on 16 vCPUs (AMD EPYC).", "r²SCAN+rVV10 single points in VASP, 2 runs (6 atoms): 358 to 500 s each on 8 vCPUs (AMD EPYC).", "rev-vdW-DF2 relaxation in VASP, 18 runs (3 to 6 atoms): 29 to 588 s each on 8 vCPUs (AMD EPYC, Intel Xeon).", "rev-vdW-DF2 single point and bands in VASP, 2 runs (6 atoms): 139 to 216 s each on 8 vCPUs (AMD EPYC).", "rev-vdW-DF2 single point and bands with spin–orbit coupling in VASP, 2 runs (6 atoms): 247 to 277 s each on 16 vCPUs (AMD EPYC, Intel Xeon).", "rev-vdW-DF2 single points in VASP, 2 runs (6 atoms): 179 to 292 s each on 8 vCPUs (AMD EPYC).", "optB86b-vdW relaxation in VASP, 18 runs (3 to 6 atoms): 23 to 544 s each on 8 vCPUs (AMD EPYC, Intel Xeon).", "optB86b-vdW single point and bands in VASP, 2 runs (6 atoms): 109 to 136 s each on 8 vCPUs (AMD EPYC).", "optB86b-vdW single points in VASP, 2 runs (6 atoms): 273 to 477 s each on 8 vCPUs (AMD EPYC).", "LDA relaxation in VASP, 18 runs (3 to 6 atoms): 13 to 648 s each on 8 vCPUs (AMD EPYC, Intel Xeon).", "LDA single point and bands in VASP, 2 runs (6 atoms): 136 to 148 s each on 8 vCPUs (AMD EPYC, Intel Xeon).", "LDA single points in VASP, 2 runs (6 atoms): 131 to 207 s each on 8 vCPUs (AMD EPYC, Intel Xeon).", "HSE06-D3(BJ) single point in VASP, 4 runs (6 atoms): 609 to 1,134 s each on 32 vCPUs (AMD EPYC, Intel Xeon).", "r²SCAN+rVV10 single points with spin in VASP, 2 runs (6 atoms): 464 to 579 s each on 8 vCPUs (AMD EPYC, Intel Xeon).", "r²SCAN+rVV10 single points of the layers, together and alone, in VASP, 2 runs (6 atoms): 117 to 153 s each on 8 vCPUs (AMD EPYC)."]}